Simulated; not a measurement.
{"formula": "InVO4", "space_group": "Cmcm", "property": "point defect", "of": {"defect": "Cl on O's site", "site": ["O", "8f", 0, 0.248, 0.0458]}, "method": {"name": "HSE06 supercell at one k-point, with the atoms held where r²SCAN left them after a search in PBEsol, and corrected for its size", "program": "VASP 6.6.1, with our DFT code for the band gap and the permittivities, and pydefect 0.10.1 for the correction", "known_error": "Twenty donors' levels were 0.13 eV from measured ones on average, but the eight deeper than 0.1 eV were 0.3 off and the worst 1.2."}, "notes": ["Charges from +1 to −1 were calculated, in a supercell of 72 atoms whose images lie 9.6 Å apart. There, at one mean-value k-point, away from Γ, VASP relaxed nine defect structures with PBEsol, and then, with r²SCAN, the best at each charge that the defect held. A relaxation stops, often at its first step in the second functional, once it is predicted to gain under 4 meV more in the first or 8 meV in the second, and that gain is counted. One that runs out of steps may have up to 50 meV left. The size correction (after Kumagai and Oba) uses a static permittivity of 7.9 to 10.8 by axis. Of two sites it is on the one that is lowest at a charge of +1, by 0.37 eV in PBEsol. Its other charges were started only there, and on another site its levels may differ.", "Each charge's spin was chosen in PBEsol, at a k-point that splits degenerate levels, so a higher one may be the true one. Only the nearest neighbours are listed, so longer bonds may be left out.", "In such a compound of V, HSE06's gap may be too wide as well as too narrow, and the levels' depths err with it.", "The remaining notes are on the crystal's structure and ground state.", "In our tests on thirteen oxides of pentavalent V, the gap in r²SCAN was from 13% narrower than the measured one to 30% wider, and more often wider."], "caution": "Some of these results are doubtful; see the notes after them.", "structure": {"cell": {"a": 5.745, "b": 8.523, "c": 6.645}, "sites": [["In", "4a", 0, 0, 0], ["V", "4c", 0, 0.3599, 0.25], ["O", "8f", 0, 0.248, 0.0458], ["O", "8g", 0.2431, 0.9752, 0.25]], "relaxed_in": "r²SCAN", "starting_structure": "a measured one from the Crystallography Open Database"}, "values": {"host_band_gap_eV": 4.71, "stable_charges": null, "transition_levels": [{"charges": "+1/0", "above_valence_band_eV": 2.68, "below_conduction_band_eV": 2.03}, {"charges": "0/-1", "above_valence_band_eV": null, "below_conduction_band_eV": null}]}, "ground_state": {"method": "r²SCAN", "program": "our DFT code", "energy_above_hull_meV_per_atom": 0, "magnetic_order": "none"}, "notes_on_the_results": {"notes": ["VASP then ran HSE06 on three of the defect's structures and on the perfect cell, with the atoms held. Those are the states that were stable in r²SCAN or might become so, and the hybrid hasn't tested any other charge. The valence-band top is the perfect cell's highest level, moved by r²SCAN's step from its k-point to the true top, and the gap of 4.7 eV is HSE06's by our DFT code.", "The study in r²SCAN has these doubts. At a charge of −1, but for the move of the conduction-band bottom to HSE06's, electrons are bound hardly more deeply than in the perfect crystal, if at all, and may lie on the host. So that charge isn't counted. Whether a charge more negative than 0 is stable isn't known, since that turns on an energy that this method can't give. The hybrid ran only on its structures, so a level beside a charge of −1 isn't settled here either.", "As the Fermi level rises through the gap, the defect's charge seems to go from +1 to 0, then −1. (+1/0) lies 2.68 eV above the valence-band top and 2.03 eV below the conduction-band bottom. (0/−1) isn't settled, and came out 4.15 eV above the valence-band top and 0.56 eV below the conduction-band bottom.", "Counting from the valence-band top, the study from r²SCAN's energies, in the same gap, has (+1/0) at 3.07 eV; (0/−1) at 4.18 eV. Not all of that study's levels are settled.", "At a charge of +1, it has 1 V at 2.16 Å and 1 In at 2.63 Å, where O had 1 V at 1.66 Å and 1 In at 2.14 Å, and lies 0.6 Å off the site. At a charge of 0, with one unpaired electron and 90% of the atoms' spin on one V, it has 1 V at 2.25 Å and 1 In at 2.54 Å, where O had 1 V at 1.66 Å and 1 In at 2.14 Å, and lies 0.5 Å off the site. At a charge of −1, with two unpaired electrons and 91% of the atoms' spin on one V, it has 1 V at 2.27 Å and 1 In at 2.50 Å, where O had 1 V at 1.66 Å and 1 In at 2.14 Å, and lies 0.5 Å off the site.", "At a charge of −1, HSE06 leaves a force of 1.5 eV/Å, net of any in the perfect cell, on an atom, so that state might gain up to some tenths of an eV by relaxing."]}, "run_times": {"this_property": ["Our DFT code, r²SCAN single point (12 atoms, 60 k-points): 9 s on 4 vCPUs (Intel Xeon Platinum 8375C).", "Our DFT code, HSE06 single point with band energies (12 atoms, 45 k-points, bands at 1 k-point): 47 s on 16 vCPUs (Intel Xeon).", "Our DFT code, r²SCAN single point with band energies (12 atoms, 180 k-points, bands at 4 k-points): 18 s on 4 vCPUs (Intel Xeon).", "Our DFT code, r²SCAN DFPT Γ-point phonons, permittivity and Born charges with their ground state (12 atoms, 60 k-points, further k-points of its own for the field's response): 28 s on 16 vCPUs (AMD EPYC).", "pydefect, finite-size charge corrections, 11 runs: 2 to 3 s each on 4 vCPUs (AMD EPYC), summing to 28 s.", "Its runs, timed or not, include those on the perfect crystal, and the semilocal search for the defect's structures."]}}